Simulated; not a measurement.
{"formula": "Sr3MgSi2O8", "space_group": "C2/c", "property": "orbital make-up of the electronic states", "method": {"name": "r²SCAN, with Löwdin's projections of the states", "program": "our DFT code", "known_error": "In our tests on 61 crystals, our DFT code and VASP agreed within 0.05 eV on a centre and 1 point on a share nine times in ten, but another choice of orbitals often changes a share by 10 to 60% of itself, and typically moves a centre by 0.1 eV, or by 0.3 for an early metal's d and 0.7 for a metal's p."}, "notes": ["Our DFT code projects the states on free atoms' orbitals, made orthogonal by Löwdin's method, and our own script averages over energy, so counts and shares are approximate.", "A shell's centre is the mean energy of the middle 80% of its filled states, over all its element's atoms, and its marks are the means around their 10% and 90% points. Its count includes its share of the bonds, so a formally empty shell has one too.", "What a shell has below the lowest energy that is counted, as in the 2s bands of N, O and F, is left out, so its count can be short.", "Energies are from the valence-band top, and states are counted down to −12 eV. A shell may have gaps between its marks, so its centre is a mean and needn't be a level. Weight in a distant band can pull a mark far out, and the centre too.", "The shares of the highest filled and the lowest empty state are means over any states that are degenerate with them. Those within 0.3 eV can differ, since a flatter band nearby can outweigh that state.", "The empty d shell of Sr is projected on for the shares, and not for the counts.", "The d shell of Sr is wide enough to take in part of the neighbours' states, so its weight in the filled states can be too high.", "The remaining notes are on the crystal's structure and ground state.", "The gap in r²SCAN is typically 20 to 30% too narrow, by our tests."], "caution": "Some of these results are doubtful; see the notes after them.", "values": {"filled_shells": {"Si 3p": {"electrons_per_atom": 0.9, "centre_eV": -3.51, "lower_mark_eV": -4.3, "upper_mark_eV": -1.8}, "O 2p": {"electrons_per_atom": 5.3, "centre_eV": -2.02, "lower_mark_eV": -4.5, "upper_mark_eV": -0.4}}, "shares_within_0.3_eV_of_the_valence_band_top_percent": {"O 2p": 96, "Sr 4d": 2, "the rest": 2}, "shares_within_0.3_eV_of_the_conduction_band_bottom_percent": {"Sr 4d": 16, "O 2p": 3, "Si 3p": 1, "the rest": 80}, "shares_of_the_highest_filled_state_percent": {"O 2p": 96, "Sr 4d": 2, "the rest": 2}, "shares_of_the_lowest_empty_state_percent": {"Sr 4d": 13, "O 2p": 1, "Si 3p": 1, "the rest": 85}}, "structure": {"cell": {"a": 9.446, "b": 5.458, "c": 13.887, "beta": 90.84}, "sites": [["Sr", "4e", 0, 0.0552, 0.25], ["Sr", "8f", 0.1728, 0.4836, 0.5875], ["Mg", "4a", 0, 0, 0], ["Si", "8f", 0.1603, 0.4885, 0.8652], ["O", "8f", 0.0766, 0.2919, 0.4231], ["O", "8f", 0.0758, 0.233, 0.8867], ["O", "8f", 0.1712, 0.4278, 0.2549], ["O", "8f", 0.1837, 0.0308, 0.0817]], "relaxed_in": "r²SCAN", "starting_structure": "a calculated one from the Materials Project"}, "ground_state": {"method": "r²SCAN", "program": "our DFT code", "energy_above_hull_meV_per_atom": 0, "magnetic_order": "none"}, "notes_on_the_results": {"notes": ["The rest of the states lies in shells that aren't named, such as most elements' outer s, or in no orbital, as between the atoms. At the conduction-band bottom it is so large that the named shells are a poor description. Most metals' empty p shells aren't projected on, so their neighbours' counts and shares take in part of that weight."]}, "run_times": {"this_property": ["Our DFT code, r²SCAN single point with density of states, 2 runs (28 atoms, 108 k-points, 576-point k-mesh for the density of states): 32 to 50 s each on 16 vCPUs (AMD EPYC).", "Of these, the runs added for the analysis of the shells (methods run: r²SCAN) used 13 vCPU-minutes.", "Of these, the runs added for the analysis of the band edges (methods run: r²SCAN) used 8.5 vCPU-minutes.", "A calculation may also rest on runs that weren't added for it."]}}